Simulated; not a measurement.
{"formula": "(CH3NH3)2NaRuBr6", "space_group": "C2/m", "property": "effective masses", "method": {"name": "r²SCAN+rVV10 without spin–orbit coupling or phonons, as the bare bands' conductivity masses, averaged over each edge's carriers at 300 K", "program": "The DFT code and BoltzTraP2 26.3.1"}, "notes": ["A carrier's mass is the harmonic mean over directions.", "The distance to the next band is the least at one k-point, among the states within 0.1 eV of the edge.", "A density-of-states mass is that of one band with both spins which would hold as many carriers.", "The moments are held in their order, which a real crystal may have lost at 300 K. Another order, even of nearly the same energy, can halve or double a heavy mass.", "Coordinates of k are in the reciprocal axes of the conventional cell.", "The remaining notes are on the crystal's structure and ground state.", "Without a U, the gap in r²SCAN+rVV10 of a compound with moments on an open d shell can be several times too narrow.", "r²SCAN+rVV10 can choose the wrong magnetic order, or give one to a crystal that really has none."], "caution": "Some of these results are doubtful; see the notes after them.", "values": {"electron_mass_mₑ": 5.2, "electron_masses_by_direction_mₑ": {"along b": 2.2, "along a": 12, "along c": 25}, "electron_density_of_states_mass_mₑ": 3.2, "effective_density_of_conduction_states_at_300_K_per_cm3": 1.5e+20, "conduction_bottom_at": "zone-boundary point k = (0, 0, 0.5)", "distance_to_the_next_conduction_band_of_its_spin_eV": 1.31, "distance_to_the_conduction_bottom_of_the_other_spin_eV": 1.02, "hole_mass_mₑ": 3.8, "hole_masses_by_direction_mₑ": {"along b": 3.0, "along c": 4.1, "along a": 4.8}, "hole_density_of_states_mass_mₑ": 3.0, "effective_density_of_valence_states_at_300_K_per_cm3": 1.3e+20, "valence_top_at": "zone-boundary point k = (1, 0, 0)", "distance_to_the_next_valence_band_of_its_spin_eV": 0.03, "distance_to_the_valence_top_of_the_other_spin_eV": 0.34}, "structure": {"cell": {"a": 12.766, "b": 7.308, "c": 7.12, "beta": 90.57}, "sites": [["Na", "2a", 0, 0, 0], ["Ru", "2c", 0, 0, 0.5], ["C", "4i", 0.3282, 0, 0.8797], ["N", "4i", 0.3416, 0, 0.6716], ["H", "4i", 0.405, 0, 0.9465], ["H", "4i", 0.4194, 0, 0.6371], ["H", "8j", 0.1914, 0.3868, 0.39], ["H", "8j", 0.215, 0.3782, 0.0808], ["Br", "4i", 0.1618, 0, 0.2969], ["Br", "8j", 0.0784, 0.2438, 0.7091]], "relaxed_in": "r²SCAN+rVV10", "starting_structure": "a calculated one from the Open Quantum Materials Database"}, "ground_state": {"method": "r²SCAN+rVV10", "program": "dft", "energy_above_hull_meV_per_atom": 47, "magnetic_order": "ferromagnetic", "kind_of_order_is_decided_in_this_method": false}, "notes_on_the_results": {"notes": ["The gap of these bands, 0.50 eV, is well under HSE06's, 1.94, so their edges may be other states than the real ones, or have other shapes.", "The remaining notes are on the crystal's structure and ground state.", "The crystal's relaxation began in space group P-3m1 with 24 atoms in the primitive cell, and didn't keep that symmetry.", "The magnetic order is undecided, since the lowest states are too close to rank with confidence. The spins lie 7.1 Å or more apart and hardly couple, so they would be paramagnetic at all but the lowest temperatures.", "The ground state leaves out spin–orbit coupling, which is strong on Ru, and can change or remove the moments, and with them the order and any gap."], "on_the_method": {"known_error": "We have no test on magnets or on bands as narrow as its electrons' and holes', whose masses depend strongly on the functional, and whose real carriers often hop as small polarons."}}, "run_times": {"this_property": ["r²SCAN+rVV10 single point with band energies, 4 runs (24 atoms, 120 k-points, spin-polarised): from 24 s (bands at 53 k-points) to 63 s (bands at 320 k-points) on 16 vCPUs (Intel Xeon), summing to 3.1 min.", "BoltzTraP2, band interpolation and Boltzmann transport (24 atoms, 5 bands, 302 irreducible k-points): 4 s on 4 vCPUs (AMD EPYC).", "Together these used 50 vCPU-minutes."]}}